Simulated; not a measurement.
{"formula": "BaIn3Ge2", "space_group": "C2/m", "property": "optical response and colour of a metal", "method": {"name": "r²SCAN", "program": "dft", "known_error": "In our tests on 21 metals, its reflectance near 633 nm missed the measured one by 4 percentage points in the median, but by 19 to 28 in copper, TiN and AuAl₂, and in an earlier test by 38 in VN."}, "notes": ["The spectrum is that of independent particles, without local fields or spin–orbit coupling. The free electrons' damping isn't calculated, but taken as 0.1 eV. The transitions between bands are smeared by 0.1 eV, and their lifetimes, which would smooth peaks and dips, are left out.", "A reflectance is a flat surface's at normal incidence, and the colour is that of its mirror reflection in daylight. They and ε are means over polarisations. The film is free-standing and has that mean ε, and the sunlight is AM1.5G. The sphere is far smaller than the wavelength, and a value for a range is a mean over photon energy.", "The lowest plasmon is taken as the first energy at which ε₁ rises through zero with an ε₂ under 2, or under 5 if that zero is sharp. The strongest peak of energy loss can lie far higher. Over 8 eV ε₁ often grazes zero, so the plasmon can be many eV wide, and another zero could have counted. Its energy hasn't been tested against measurement."], "structure": {"cell": {"a": 17.766, "b": 4.361, "c": 9.579, "beta": 117.08}, "sites": [["Ba", "4i", 0.1177, 0, 0.1355], ["In", "4i", 0.0454, 0, 0.6639], ["In", "4i", 0.3109, 0, 0.1244], ["In", "4i", 0.3438, 0, 0.5347], ["Ge", "4i", 0.2119, 0, 0.6669], ["Ge", "4i", 0.4844, 0, 0.1933]], "relaxed_in": "r²SCAN", "starting_structure": "a calculated one from the Alexandria database"}, "values": {"unscreened_plasma_energy_of_free_electrons_eV": 2.85, "least_unscreened_plasma_energy_over_polarisations_eV": 2.51, "polarisation_of_plasmon_and_onset": "in the direction in which the crystal conducts best", "lowest_plasmon_eV": 11.38, "interband_onset_eV": null, "reflectance_percent": {"450 nm": 61, "550 nm": 60, "633 nm": 59, "650 nm": 59}, "permittivity_at_633_nm": {"ε1": 1.5, "ε2": 30}, "interband_ε2": {"0.5 eV": 44, "0.75 eV": 40, "1 eV": 36, "1.25 eV": 35, "1.5 eV": 30, "2 eV": 29, "3 eV": 19, "5 eV": 4.6}, "colour_CIELAB": {"L*": 82, "a*": -1, "b*": -2, "C*": 2}, "sunlight_absorbed_by_an_opaque_piece_percent": 40, "daylight_through_a_10_nm_film_percent": 15, "width_of_hyperbolic_range_eV": 0.0, "absorption_of_a_small_sphere_in_water_um2_per_um3": {"400 to 700 nm": 11, "700 to 1350 nm": 4.0}, "mean_interband_ε2_from_800_to_2500_nm": 37}, "ground_state": {"method": "r²SCAN", "program": "dft", "energy_above_hull_meV_per_atom": 118, "magnetic_order": "none"}, "notes_on_the_results": {"notes": ["The free electrons' plasma energy is 2.85 eV (3.3 along b, 2.7 at 3° from a and 2.5 nearly perpendicular to the ab plane). The plasmon is given for light polarised in the direction in which the crystal conducts best. That polarisation's ε₁ first rises through zero at 0.76 eV, but with an ε₂ of 37 that is too damped to count as a plasmon. The lowest zero that is sharp, or has little loss, is the plasmon at 11.38 eV.", "For light polarised in the direction in which the crystal conducts best, the ε₂ of the transitions between bands is already over 1 at 0.3 eV, the lowest energy that is looked at, so no onset is given. A clear window, in which it stays under 1 just above the plasmon, is looked for only where the plasmon lies under 5 eV.", "At 633 nm, by axis, ε is −1.5 + 32i at 15° from a, 2.1 + 34i at 42° from c and 3.9 + 23i along b. Depending on the polarisation, the reflectance runs from 54 to 63%, a contrast of 9 points.", "The absorption of a small sphere of it in water has no strong, clear peak between 0.5 and 5 eV, but rises to 94 μm² per μm³ by 5 eV. The sphere's plasmon needs ε₁ near −3.5 and a small ε₂.", "From 1.90 eV to 2.63 eV, ε₁ is negative for one polarisation and positive for another, and that is the widest of several such stretches. But to count as hyperbolic it has to be larger in size than ε₂ in both, and no such range is 0.05 eV wide. Within that stretch it comes nearest at 2.23 eV, where ε is −6.3 + 33i perpendicular to the bc plane and 4.4 + 24i along b."]}, "run_times": {"this_property": ["r²SCAN single point with independent-particle optics (12 atoms, 200 k-points, 100-point k-mesh for the optics, 179 bands, k·p interpolation between the k-points): 66 s on 16 vCPUs (Intel Xeon)."]}}